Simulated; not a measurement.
{"formula": "Cr2NiRu", "space_group": "P4/mmm", "property": "magnetic ordering temperature, exchange couplings and magnons", "method": {"name": "r²SCAN linear response, with a classical Monte Carlo", "program": "The DFT code and UppASD 6.0.2"}, "notes": ["The spins are turned slightly, with all the electrons free to relax, and the energy is mapped on E = −Σ J e·e over pairs of unit vectors, so a positive J favours parallel spins.", "The Curie–Weiss temperature is much rougher than an ordering temperature, and can have the wrong sign where couplings compete.", "A coupling's neighbours are the number of such pairs that an atom of its first site has, on average.", "The remaining notes are on the crystal's structure and ground state.", "r²SCAN puts the magnetic metals Cr, Fe and Co too low in energy beside many of their compounds, so one that has been made can seem unstable, most of all where that element is among its competing phases.", "r²SCAN can give a metal moments that are too large, or that the real one lacks, and can choose the wrong order."], "caution": "Some of these results are doubtful; see the notes after them.", "values": {"neel_temperature_K": 1100, "mean_field_temperature_K": 1520, "curie_weiss_temperature_K": -513, "model_keeps_the_order": true, "magnon_bandwidth_meV": 710, "fastest_magnon_speed_km_per_s": 140, "slowest_magnon_speed_km_per_s": 100, "mean_spins_with_what_they_induce_μB": {"Cr": 1.5}, "chief_couplings": [{"pair": "Cr–Cr", "distance_Å": 2.61, "neighbours": 4, "spins": "opposed", "J_meV": -80.2}, {"pair": "Cr–Cr", "distance_Å": 3.64, "neighbours": 2, "spins": "parallel", "J_meV": 3.4}, {"pair": "Cr–Cr", "distance_Å": 3.69, "neighbours": 2, "spins": "parallel", "J_meV": -11.1}, {"pair": "Cr–Cr", "distance_Å": 3.69, "neighbours": 2, "spins": "parallel", "J_meV": -6.3}, {"pair": "Cr–Cr", "distance_Å": 5.18, "neighbours": 4, "spins": "parallel", "J_meV": 22.2}, {"pair": "Cr–Cr", "distance_Å": 5.18, "neighbours": 4, "spins": "parallel", "J_meV": 5.6}, {"pair": "Cr–Cr", "distance_Å": 5.21, "neighbours": 4, "spins": "parallel", "J_meV": 8.0}, {"pair": "Cr–Cr", "distance_Å": 6.87, "neighbours": 16, "spins": "opposed", "J_meV": 3.5}]}, "structure": {"cell": {"a": 3.687, "c": 3.642}, "sites": [["Cr", "2e", 0, 0.5, 0.5], ["Ni", "1a", 0, 0, 0], ["Ru", "1c", 0.5, 0.5, 0]], "relaxed_in": "r²SCAN", "starting_structure": "a calculated one from the Alexandria database"}, "ground_state": {"method": "r²SCAN", "program": "dft", "energy_above_hull_meV_per_atom": 90, "magnetic_order": "antiferromagnetic"}, "notes_on_the_results": {"notes": ["In this calculation it is a metal.", "All of one atom's couplings add up to: Cr +392 meV. In such a sum each counts as positive where it favours this order. The model fades them out between 12 and 24 Å, and each sum is of the faded ones, though the chief couplings are given whole. In the model, parallel spins lie 262 meV per spin above this order, with the structure held.", "In the model this order is stable against every small turn, so no spiral, canting or other order lies lower.", "Couplings that oppose this order cancel 33% of those that favour it. The Monte Carlo's figure is sensitive to errors in that share.", "The magnons are from linear spin-wave theory without anisotropy. The higher magnons would be broadened by the electrons' spin flips.", "The response is on a k-mesh of 2,000 points, with a smearing of 0.1 eV.", "A metal's distant couplings converge slowly. In our test on 142 metals of up to 16 atoms, by the force theorem, a k-mesh 1.5 times as fine, with the couplings faded out by 36 Å, changed the mean-field temperature by a median 1%. It changed those stiffnesses and magnon speeds that we would give as values by a median 3%, and one in ten by over 14%, and it reversed the order's stability against small turns in 9 of the metals."]}, "run_times": {"this_property": ["r²SCAN single point (4 atoms, 288 k-points, spin-polarised, light settings): 11 s on 4 vCPUs (Intel Xeon).", "r²SCAN single point with exchange couplings (4 atoms, 2,000 k-points, spin-polarised): 21 min on 4 vCPUs (Intel Xeon).", "UppASD, classical Heisenberg Monte Carlo temperature scan with the model's ground state and spin waves (2 spins and 2,352 couplings per cell, supercells of some thousands of spins): 10 min on 4 vCPUs (AMD EPYC).", "Together these used 2.1 vCPU-hours."]}}